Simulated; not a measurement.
{"formula": "Ca3YAs3", "space_group": "P2_13", "property": "refractive index and optical absorption", "method": {"name": "r²SCAN by independent particles, moved to HSE06's gap, without excitons, local fields, phonons or spin–orbit coupling", "program": "dft", "known_error": "In our tests on 54 crystals with direct gaps over 1.2 eV, it missed the refractive index measured below the gap by 3% on average, while Abbe numbers were about a quarter too high, and absorption near the edge was often only half the measured."}, "notes": ["The onsets share the error of HSE06's gap. In our tests on 150 semiconductors to which it gave 1 to 4 eV, HSE06 missed the measured gap by 0.3 eV on average, and was up to about 1 eV too narrow in ionic ones.", "The remaining notes are on the crystal's structure and ground state.", "The gap in r²SCAN is typically 20 to 30% too narrow, by our tests."], "caution": "Some of these results are doubtful; see the notes after them.", "structure": {"cell": {"a": 8.872}, "sites": [["Ca", "4a", 0.0667, 0.0667, 0.0667], ["Ca", "4a", 0.5707, 0.5707, 0.5707], ["Ca", "4a", 0.8141, 0.8141, 0.8141], ["Y", "4a", 0.3152, 0.3152, 0.3152], ["As", "12b", 0.0058, 0.2495, 0.38]], "relaxed_in": "r²SCAN", "starting_structure": "a guess, made by putting other elements into another crystal's structure, and relaxing or resizing it with learned potentials"}, "values": {"refractive_index_at_long_wavelengths": 3.11, "electronic_permittivity": 9.7, "refractive_index_at_589_nm": 3.96, "abbe_number": null, "onset_of_direct_absorption_at_1_per_μm_eV": 1.73, "onset_above_band_gap_eV": 0.07, "onset_of_direct_absorption_at_10_per_μm_eV": 2.17, "direct_absorption_at_589_nm_per_μm": 8.7, "efficiency_of_an_ideal_solar_cell_0.5_μm_thick_by_direct_absorption_percent": 26.8}, "ground_state": {"method": "r²SCAN", "program": "dft", "energy_above_hull_meV_per_atom": 4, "magnetic_order": "none"}, "notes_on_the_results": {"notes": ["Every transition is moved up by 0.33 eV, which makes the least direct gap 1.72 eV, as in HSE06. The band gap in HSE06 is 1.65 eV, and without phonons nothing is absorbed between the two.", "The transition across r²SCAN's least direct gap, at Γ, is allowed: its Kane energy 2|p|²/m is 1.77 eV, as a mean over polarisations. Several states lie at each end, and the Kane energy is summed over those at one end.", "Up to 9 eV, the mean ε₂, smoothed by 0.1 eV, has a peak of 14 at 3.0 eV.", "Light of 589 nm lies above the direct gap, so the index there is the real part of a complex one, which we haven't tested and which can change fast with the wavelength. The index rises by 0.1865 from 656 to 486 nm, for an Abbe number of 15.9, which doesn't count, since the crystal absorbs at or near those wavelengths.", "Sunlight (AM1.5G) offers 23.9 mA/cm² above the band gap of 1.65 eV, of which a film 500 nm thick on a mirror, with no reflection at its front, absorbs 21.5 by direct transitions. With only the radiative loss of a perfect absorber with that gap, a film's efficiency would be 26.8%.", "Spin–orbit coupling, which is left out, narrows the band gap by 0.09 eV, and may move the onsets by as much."]}, "run_times": {"this_property": ["HSE06 single point with band energies (28 atoms, 3×3×3 k-mesh, bands at 4 k-points): 50 s on 32 vCPUs (AMD EPYC).", "r²SCAN single point with independent-particle optics (28 atoms, 32 k-points, 379 bands, k·p interpolation between the k-points): 2.6 min on 4 vCPUs (AMD EPYC).", "r²SCAN single point with independent-particle optics (28 atoms, 32 k-points, 1 k-point for the optics, 122 empty bands): 67 s on 4 vCPUs (AMD EPYC).", "Together these used 41 vCPU-minutes."]}}